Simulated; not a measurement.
{"formula": "LaPS", "space_group": "Pnma", "property": "relaxed structure and formation energy", "method": {"name": "r²SCAN", "program": "dft", "known_error": "On compounds other than oxides and halides in our tests, it missed measured formation enthalpies by 0.06 eV per atom and volumes by 1.6% on average. Its competing phases and elements may have used one too. Put on one zero, their energies agreed within 0.13 meV per atom in nine of ten, but about one magnetic run in fifty ended in another state."}, "notes": ["A learned potential took the relaxation's first steps, and DFT finished it. No distortion of lower symmetry was looked for, except any that an order of spins or orbitals brings, so the crystal may be unstable against one.", "The hull is built from a list of measured and predicted phases of these elements, in the same method. Most of those were relaxed by a learned potential and then loosely by DFT, which in a few left the potential's cell as it was.", "A label such as La1 counts that element's sites, in the structure's order.", "The formation energy is relative to double hcp La, black P (measured enthalpies usually start from red P or else from white P, which lies higher) and orthorhombic S₈.", "The relaxed crystal is itself among the listed phases, one from the Materials Project."], "caution": "Some of these results are doubtful; see the notes after them.", "values": {"formation_energy_eV_per_atom": -1.902, "energy_above_hull_meV_per_atom": 0, "cohesive_energy_eV_per_atom": 5.33, "band_gap_eV": 0.49, "gap_is_direct": false, "least_direct_gap_eV": 0.84, "density_g_per_cm3": 4.78, "volume_Å3_per_atom": 23.36, "magnetic_order": "none", "dimensions_of_bonding": 3, "is_polar": false, "nearest_neighbours_Å": {"P–P": 2.23, "La–S": 2.89}, "neighbours": {"La1": "5 S at 2.91 to 3.02 Å and 4 P (2 at 3.28 and 2 at 3.34 Å)", "La2": "5 S at 2.89 to 2.95 Å and 4 P (2 at 3.02 and 2 at 3.29 Å)", "P": "2 P at 2.23 and 2.26 Å (105° apart) and 4 La at 3.02 to 3.34 Å", "S1": "5 La at 2.90 to 3.02 Å", "S2": "5 La at 2.89 to 2.95 Å"}, "lowest_mixture_of_other_formulas": [{"formula": "La3PS3", "space_group": "P2_13", "share_of_atoms": 0.389, "formation_energy_eV_per_atom": -2.33, "structure_is_by_analogy": true}, {"formula": "LaP5", "space_group": "P2_1/m", "share_of_atoms": 0.333, "formation_energy_eV_per_atom": -0.693, "structure_is_from": "the Materials Project"}, {"formula": "La2S3", "space_group": "Pnma", "share_of_atoms": 0.278, "formation_energy_eV_per_atom": -2.517, "structure_is_from": "the Materials Project"}], "energy_above_that_mixture_meV_per_atom": -66}, "structure": {"cell": {"a": 5.737, "b": 5.636, "c": 17.342}, "sites": [["La", "4c", 0.0163, 0.25, 0.1374], ["La", "4c", 0.483, 0.25, 0.8504], ["P", "8d", 0.1879, 0.0497, 0.503], ["S", "4c", 0.0144, 0.25, 0.311], ["S", "4c", 0.4876, 0.25, 0.6801]], "relaxed_in": "r²SCAN", "before_relaxation": {"source": "a calculated one from the Materials Project", "space_group": "Pnma", "cell": {"a": 5.733, "b": 5.632, "c": 17.33}, "sites": [["La", "4c", 0.0163, 0.25, 0.1376], ["La", "4c", 0.4827, 0.25, 0.8503], ["P", "8d", 0.1873, 0.0502, 0.5031], ["S", "4c", 0.0144, 0.25, 0.311], ["S", "4c", 0.4874, 0.25, 0.6802]]}}, "notes_on_the_results": {"notes": ["With a gap as narrow as this crystal's, r²SCAN can put the wrong valley lowest, as it does in Ge.", "Through its 4 P and 5 S, each La shares faces with 4 La, edges with 8 La, and corners with 4 La.", "Learned potentials relaxed some other structures of this formula and put them higher, and DFT didn't calculate them, so one may still be lower.", "No moments survive from a start with parallel spins.", "The band gap is indirect, from a point near k = (0.45, 0, 0) to Γ. The least direct gap lies at a point near k = (0.48, 0, 0). Here k is in the reciprocal axes of the conventional cell.", "In r²SCAN, a gap as narrow as this crystal's is often half the real one, or less."]}, "run_times": {"relaxation_and_ground_state": ["The learned potential PET-MAD, first guess at the structure, which DFT may not use (24 atoms): 11 s on 4 vCPUs (Intel Xeon).", "r²SCAN single point (24 atoms, 18 k-points, spin-polarised): 31 s on 4 vCPUs (Intel Xeon).", "r²SCAN single point, 2 runs (24 atoms): 11 s (96 k-points) and 18 s (80 k-points) on 16 vCPUs (AMD EPYC).", "r²SCAN relaxation (24 atoms, 32 k-points, 6 steps): 21 s on 16 vCPUs (AMD EPYC).", "r²SCAN single point with band energies, 6 runs (24 atoms, 50 k-points): from 14 s (bands at 17 k-points) to 23 s (bands at 69 k-points) on 16 vCPUs (AMD EPYC), summing to 1.7 min.", "Together these used 44 vCPU-minutes."]}}